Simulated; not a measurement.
{"material": "Sr₅Ge₃ on 3C-SiC(001)", "family": "contacts to silicon carbide", "design": {"semiconductor": "3C-SiC", "face": "(001)", "contact": "Sr5Ge3"}, "name": "Sr₅Ge₃ on 3C-SiC(001)", "semiconductor": "3C-SiC", "semiconductor_face": "(001)", "contact": "Sr5Ge3", "contact_structure": "relaxed from COD 8101451", "contact_space_group": "I4/mcm", "spin": "none, so any magnetic order is left out", "terminating_element": null, "segregated_element": null, "method": "Periodic cells of alternating semiconductor and contact, each with two interfaces and its own orientation of the contact, which takes the strain. The learned potential PET-MAD chose each cell's endings and arrangement. Our DFT code then relaxed all but the semiconductor's middle in r²SCAN (PAW, 480 eV). A barrier joins r²SCAN's Fermi level to the bulk's HSE06 band edges through the electrostatic potential in that middle, with spin–orbit coupling in the valence edge. It and the interface energy are means of the cell's two interfaces. The interface energy is against the bulk semiconductor and the strained contact, whose strain energy is the learned potential's, at the chemical potentials given, which are in the middle of any range that is left free, and against the pure element for any added atoms. That with no reservoir has each cell at the potentials that favour it least, of those that the two crystals allow. A relaxation has settled once its forces are under 0.12 eV/Å and the next step promises under 0.03 eV, or once they are under 0.35 eV/Å and two steps have gained under 0.03 eV.", "check_against_measurements": {"summary": "This method failed its comparison with measurements on such contacts. Against 8 published barriers of cleanly laid or reacted contacts on bare 6H-SiC, it was 0.39 eV off (root mean square), and 0.18 eV too high on average. Seven more, on oxygen-covered 3C-SiC, were 0.71 eV too low. Over all 15, the difference between two contacts was 0.51 eV off, which is worse than the 0.41 eV of predicting none, and had the right sign in only 12 of 23 pairs that differ by 0.2 eV or more. Most compounds, and interface energies, are unchecked. The calculated gaps are 0.11 to 0.14 eV under the measured ones in Hara's thesis (Kyoto University). So these values are this method's, and aren't known to be a real contact's.", "properties": {}}, "notes": ["every interface is clean and at 0 K; the search lets the outer 3 to 4 Å of each crystal mix, which for a reactive metal can take up most or all of the contact, as that may be only 11 Å thick", "the search is short and can miss the lowest arrangement, and the barriers have no image lowering or band bending", "the k-mesh is shifted to leave out the zone's centre, so states at a band's very edge aren't sampled; a negative barrier means that the Fermi level lies in the band, and its size is rough", "VASP supplied the band edges' small steps from the k-mesh to the true extrema, and the spin–orbit shift"], "electron_barrier_eV": 0.75, "hole_barrier_eV": 1.47, "hse06_band_gap_eV": 2.22, "interface_energy_J_per_m2": 1.58, "interface_energy_with_no_reservoir_J_per_m2": 1.97, "values_are": "means over the cells", "cells_without_a_result": 0, "barrier_standard_error_eV": 0.21, "barrier_standard_error_is": "from the difference between a cell's two interfaces", "chemical_potentials_against_the_elements_eV": {"Si": -0.36, "C": -0.36, "Sr": -0.53, "Ge": -0.89}, "cells": [{"contact_face": "(001)", "contact_strains_percent": [6.8, 6.8], "area_angstrom2": 75.8, "formula": "C72Ge14Si80Sr21", "electron_barrier_eV": 0.87, "hole_barrier_eV": 1.35, "interface_energy_J_per_m2": 1.47, "k_mesh": [4, 4, 1], "largest_force_eV_per_angstrom": 0.256, "relaxation_settled": true, "thickest_mixed_layer_angstrom": 0.0, "contact_atoms": 35, "contact_atoms_over_3.6_angstrom_from_the_semiconductors": 22, "structure_from_the_learned_potential": {"lattice_angstrom": [[6.157, 6.157, 0.0], [-6.157, 6.157, 0.0], [-0.052, -3.095, 36.938]], "species": ["Sr", "Sr", "Sr", "Sr", "Ge", "Ge", "Si", "Si", "Si", "Si", "Si", "Si", "Si", "Si", "C", "C", "C", "C", "C", "C", "C", "C", "Si", "Si", "Si", "Si", "Si", "Si", "Si", "Si", "C", "C", "C", "C", "C", "C", "C", "C", "Si", "Si", "Si", "Si", "Si", "Si", "Si", "Si", "C", "C", "C", "C", "C", "C", "C", "C", "Si", "Si", "Si", "Si", "Si", "Si", "Si", "Si", "C", "C", "C", "C", "C", "C", "C", "C", "Si", "Si", "Si", "Si", "Si", "Si", "Si", "Si", "C", "C", "C", "C", "C", "C", "C", "C", "Si", "Si", "Si", "Si", "Si", "Si", "Si", "Si", "C", "C", "C", "C", "C", "C", "C", "C", "Si", "Si", "Si", "Si", "Si", "Si", "Si", "Si", "C", "C", "C", "C", "C", "C", "C", "C", "Si", "Si", "Si", "Si", "Si", "Si", "Si", "Si", "C", "C", "C", "C", "C", "C", "C", "C", "Si", "Si", "Si", "Si", "Si", "Si", "Si", "Si", "C", "C", "C", "C", "C", "C", "C", "C", "Si", "Si", "Si", "Si", "Si", "Si", "Si", "Si", "Ge", "Ge", "Sr", "Sr", "Sr", "Sr", "Sr", "Ge", "Ge", "Sr", "Ge", "Sr", "Ge", "Sr", "Sr", "Sr", "Sr", "Ge", "Ge", "Sr", "Sr", "Sr", "Sr", "Ge", "Ge", "Sr", "Ge", "Sr", "Ge"], "cartesian_positions_angstrom": [[-2.305, 4.619, -13.258], [2.308, 4.619, -13.259], [0.002, 0.398, -13.029], [-0.0, 8.854, -13.021], [-3.079, 7.701, -12.16], [3.078, 7.702, -12.16], [-4.338, 4.622, -10.447], [4.328, 4.624, -10.445], [1.366, 1.57, -10.348], [-1.367, 7.676, -10.347], [-1.368, 1.571, -10.348], [1.365, 7.675, -10.348], [-1.79, 4.624, -10.262], [1.784, 4.623, -10.262], [1.538, 9.247, -9.292], [-4.619, 6.156, -9.292], [4.618, 6.156, -9.292], [-1.54, 9.248, -9.293], [-1.522, 6.17, -9.222], [-1.522, 3.078, -9.223], [1.519, 3.077, -9.222], [1.519, 6.17, -9.222], [-0.001, 12.29, -8.201], [-0.001, 9.267, -8.201], [3.066, 9.225, -8.176], [-3.09, 6.175, -8.176], [3.09, 6.175, -8.178], [-3.067, 9.225, -8.177], [-0.001, 3.093, -8.14], [-0.001, 6.151, -8.14], [-3.084, 4.621, -7.096], [3.083, 4.622, -7.098], [0.0, 1.527, -7.09], [-0.0, 7.717, -7.09], [-0.001, 10.779, -7.084], [-3.08, 7.7, -7.074], [3.078, 7.7, -7.075], [-0.0, 4.622, -7.055], [-4.619, 4.619, -5.995], [-1.54, 10.777, -5.995], [1.537, 7.703, -5.992], [-4.62, 7.694, -5.99], [-1.537, 1.537, -5.992], [-1.538, 7.703, -5.992], [1.548, 4.62, -5.986], [-1.548, 4.62, -5.986], [-1.541, 3.078, -4.9], [-1.541, 6.161, -4.9], [-4.618, 6.156, -4.9], [1.54, 3.079, -4.9], [1.54, 6.161, -4.9], [1.539, 9.239, -4.9], [-1.54, 9.239, -4.9], [4.617, 6.157, -4.9], [0.0, 0.0, -3.81], [0.0, 3.079, -3.81], [-3.079, 3.079, -3.81], [-3.079, 6.157, -3.81], [3.079, 3.079, -3.81], [3.079, 6.157, -3.81], [0.0, 6.157, -3.81], [0.0, 9.236, -3.81], [0.0, 1.539, -2.721], [0.0, 4.618, -2.721], [-3.079, 4.618, -2.721], [-3.079, 7.696, -2.721], [3.079, 4.618, -2.721], [3.079, 7.696, -2.721], [0.0, 7.696, -2.721], [0.0, 10.775, -2.721], [1.539, 10.775, -1.633], [1.539, 1.539, -1.633], [4.618, 7.696, -1.633], [-1.539, 4.618, -1.633], [-1.539, 7.696, -1.633], [4.618, 4.618, -1.633], [1.539, 4.618, -1.633], [1.539, 7.696, -1.633], [-4.618, 6.157, -0.544], [1.539, 3.079, -0.544], [-1.539, 3.079, -0.544], [-1.539, 6.157, -0.544], [-1.539, 9.236, -0.544], [4.618, 6.157, -0.544], [1.539, 6.157, -0.544], [1.539, 9.236, -0.544], [-3.079, 3.079, 0.544], [-3.079, 6.157, 0.544], [0.0, 0.0, 0.544], [0.0, 3.079, 0.544], [0.0, 6.157, 0.544], [0.0, 9.236, 0.544], [3.079, 3.079, 0.544], [3.079, 6.157, 0.544], [-3.079, 4.618, 1.633], [-3.079, 7.696, 1.633], [0.0, 1.539, 1.633], [0.0, 4.618, 1.633], [0.0, 7.696, 1.633], [0.0, 10.775, 1.633], [3.079, 4.618, 1.633], [3.079, 7.696, 1.633], [4.618, 7.696, 2.721], [-1.539, 4.618, 2.721], [-4.618, 4.618, 2.721], [1.539, 1.539, 2.721], [1.539, 4.618, 2.721], [1.539, 7.696, 2.721], [-1.539, 7.696, 2.721], [4.618, 4.618, 2.721], [-1.539, 3.079, 3.81], [-1.539, 6.157, 3.81], [-4.618, 6.157, 3.81], [1.539, 3.079, 3.81], [1.539, 6.157, 3.81], [1.539, 9.236, 3.81], [-1.539, 9.236, 3.81], [4.618, 6.157, 3.81], [0.0, -0.007, 4.898], [0.0, 3.082, 4.898], [-3.079, 3.074, 4.901], [-3.076, 6.157, 4.901], [3.081, 3.075, 4.902], [3.078, 6.158, 4.9], [-0.002, 6.154, 4.9], [-0.001, 9.235, 4.9], [0.005, 1.538, 5.978], [3.08, 4.619, 5.985], [-3.078, 4.613, 5.985], [-0.006, 7.694, 5.986], [-0.002, 10.771, 5.999], [-0.002, 4.618, 6.0], [-3.07, 7.695, 6.001], [3.074, 7.694, 6.002], [-1.52, 1.536, 7.07], [1.548, 4.62, 7.078], [1.532, 1.536, 7.075], [-4.609, 4.61, 7.077], [-1.549, 10.763, 7.086], [-1.55, 4.623, 7.086], [1.512, 7.693, 7.086], [-1.521, 7.693, 7.1], [1.554, 3.075, 8.151], [-4.603, 6.154, 8.152], [4.625, 6.163, 8.156], [-1.532, 3.065, 8.156], [1.511, 9.228, 8.174], [1.51, 6.159, 8.175], [-1.538, 9.232, 8.191], [-1.539, 6.154, 8.191], [3.064, 9.121, 9.202], [3.064, 6.262, 9.203], [0.025, 12.02, 9.234], [0.026, 3.362, 9.238], [-3.088, 9.076, 9.259], [-3.087, 6.307, 9.26], [-0.017, 5.877, 9.335], [-0.015, 9.506, 9.338], [3.183, 4.688, 11.082], [-2.973, 4.538, 11.081], [-1.344, 1.536, 11.295], [1.451, 7.689, 11.773], [-2.24, 7.691, 12.047], [0.202, 11.151, 12.164], [0.206, 4.226, 12.166], [-1.369, 1.53, 14.42], [-0.089, 6.386, 14.372], [3.157, 4.73, 14.302], [-0.088, 8.993, 14.376], [-3.004, 4.488, 14.301], [1.265, 1.531, 14.046], [2.141, 7.686, 16.294], [0.046, 3.723, 16.3], [-2.328, 7.686, 16.271], [0.048, 11.652, 16.304], [3.022, 4.591, 17.881], [-3.133, 4.628, 17.884], [-0.053, 9.909, 19.564], [-0.051, 5.454, 19.564], [3.927, 7.68, 19.518], [-3.98, 7.68, 19.585], [-1.365, 7.684, 21.499], [-0.059, 0.179, 21.524], [-3.122, 4.587, 21.569], [-0.057, 2.87, 21.528], [3.028, 4.619, 21.569], [1.282, 7.683, 21.494]]}, "structure_relaxed_in_r2scan": {"lattice_angstrom": [[6.157, 6.157, 0.0], [-6.157, 6.157, 0.0], [-0.115, -3.08, 36.977]], "species": ["Sr", "Sr", "Sr", "Sr", "Ge", "Ge", "Si", "Si", "Si", "Si", "Si", "Si", "Si", "Si", "C", "C", "C", "C", "C", "C", "C", "C", "Si", "Si", "Si", "Si", "Si", "Si", "Si", "Si", "C", "C", "C", "C", "C", "C", "C", "C", "Si", "Si", "Si", "Si", "Si", "Si", "Si", "Si", "C", "C", "C", "C", "C", "C", "C", "C", "Si", "Si", "Si", "Si", "Si", "Si", "Si", "Si", "C", "C", "C", "C", "C", "C", "C", "C", "Si", "Si", "Si", "Si", "Si", "Si", "Si", "Si", "C", "C", "C", "C", "C", "C", "C", "C", "Si", "Si", "Si", "Si", "Si", "Si", "Si", "Si", "C", "C", "C", "C", "C", "C", "C", "C", "Si", "Si", "Si", "Si", "Si", "Si", "Si", "Si", "C", "C", "C", "C", "C", "C", "C", "C", "Si", "Si", "Si", "Si", "Si", "Si", "Si", "Si", "C", "C", "C", "C", "C", "C", "C", "C", "Si", "Si", "Si", "Si", "Si", "Si", "Si", "Si", "C", "C", "C", "C", "C", "C", "C", "C", "Si", "Si", "Si", "Si", "Si", "Si", "Si", "Si", "Ge", "Ge", "Sr", "Sr", "Sr", "Sr", "Sr", "Ge", "Ge", "Sr", "Ge", "Sr", "Ge", "Sr", "Sr", "Sr", "Sr", "Ge", "Ge", "Sr", "Sr", "Sr", "Sr", "Ge", "Ge", "Sr", "Ge", "Sr", "Ge"], "cartesian_positions_angstrom": [[-2.346, 4.615, -13.215], [2.348, 4.616, -13.215], [0.002, 0.459, -13.033], [0.001, 8.78, -13.03], [-3.077, 7.696, -12.139], [3.08, 7.692, -12.139], [-4.366, 4.613, -10.446], [4.357, 4.615, -10.448], [1.355, 1.556, -10.328], [-1.353, 7.675, -10.326], [-1.353, 1.553, -10.326], [1.353, 7.673, -10.328], [-1.68, 4.615, -10.255], [1.681, 4.616, -10.258], [1.543, 9.241, -9.289], [-4.615, 6.143, -9.291], [4.614, 6.14, -9.29], [-1.544, 9.245, -9.291], [-1.512, 6.159, -9.22], [-1.511, 3.069, -9.221], [1.511, 3.072, -9.222], [1.51, 6.158, -9.22], [-0.001, 12.276, -8.196], [-0.002, 9.268, -8.197], [3.074, 9.224, -8.178], [-3.084, 6.167, -8.18], [3.083, 6.164, -8.18], [-3.074, 9.22, -8.18], [0.0, 3.076, -8.124], [-0.001, 6.154, -8.123], [-3.074, 4.617, -7.089], [3.073, 4.613, -7.091], [-0.005, 1.51, -7.08], [0.003, 7.72, -7.08], [-0.002, 10.772, -7.076], [-3.078, 7.693, -7.077], [3.077, 7.693, -7.082], [0.002, 4.615, -7.048], [-4.614, 4.618, -5.996], [-1.546, 10.774, -5.995], [1.54, 7.705, -5.991], [-4.621, 7.686, -5.996], [-1.542, 1.53, -5.992], [-1.536, 7.704, -5.994], [1.544, 4.615, -5.975], [-1.542, 4.618, -5.978], [-1.541, 3.07, -4.899], [-1.542, 6.165, -4.899], [-4.617, 6.154, -4.899], [1.541, 3.065, -4.899], [1.541, 6.164, -4.899], [1.54, 9.24, -4.899], [-1.54, 9.237, -4.899], [4.617, 6.153, -4.899], [0.0, 0.0, -3.81], [0.0, 3.079, -3.81], [-3.079, 3.079, -3.81], [-3.079, 6.157, -3.81], [3.079, 3.079, -3.81], [3.079, 6.157, -3.81], [0.0, 6.157, -3.81], [0.0, 9.236, -3.81], [0.0, 1.539, -2.721], [0.0, 4.618, -2.721], [-3.079, 4.618, -2.721], [-3.079, 7.696, -2.721], [3.079, 4.618, -2.721], [3.079, 7.696, -2.721], [0.0, 7.696, -2.721], [0.0, 10.775, -2.721], [1.539, 10.775, -1.633], [1.539, 1.539, -1.633], [4.618, 7.696, -1.633], [-1.539, 4.618, -1.633], [-1.539, 7.696, -1.633], [4.618, 4.618, -1.633], [1.539, 4.618, -1.633], [1.539, 7.696, -1.633], [-4.618, 6.157, -0.544], [1.539, 3.079, -0.544], [-1.539, 3.079, -0.544], [-1.539, 6.157, -0.544], [-1.539, 9.236, -0.544], [4.618, 6.157, -0.544], [1.539, 6.157, -0.544], [1.539, 9.236, -0.544], [-3.079, 3.079, 0.544], [-3.079, 6.157, 0.544], [0.0, 0.0, 0.544], [0.0, 3.079, 0.544], [0.0, 6.157, 0.544], [0.0, 9.236, 0.544], [3.079, 3.079, 0.544], [3.079, 6.157, 0.544], [-3.079, 4.618, 1.633], [-3.079, 7.696, 1.633], [0.0, 1.539, 1.633], [0.0, 4.618, 1.633], [0.0, 7.696, 1.633], [0.0, 10.775, 1.633], [3.079, 4.618, 1.633], [3.079, 7.696, 1.633], [4.618, 7.696, 2.721], [-1.539, 4.618, 2.721], [-4.618, 4.618, 2.721], [1.539, 1.539, 2.721], [1.539, 4.618, 2.721], [1.539, 7.696, 2.721], [-1.539, 7.696, 2.721], [4.618, 4.618, 2.721], [-1.539, 3.079, 3.81], [-1.539, 6.157, 3.81], [-4.618, 6.157, 3.81], [1.539, 3.079, 3.81], [1.539, 6.157, 3.81], [1.539, 9.236, 3.81], [-1.539, 9.236, 3.81], [4.618, 6.157, 3.81], [0.001, -0.003, 4.898], [0.001, 3.084, 4.898], [-3.079, 3.075, 4.898], [-3.077, 6.166, 4.901], [3.08, 3.071, 4.901], [3.078, 6.162, 4.898], [-0.002, 6.156, 4.9], [-0.002, 9.238, 4.9], [0.009, 1.54, 5.974], [3.08, 4.62, 5.976], [-3.078, 4.618, 5.976], [-0.002, 7.697, 5.983], [-0.002, 10.775, 6.002], [-0.002, 4.619, 6.002], [-3.074, 7.697, 6.005], [3.075, 7.697, 5.995], [-1.518, 1.541, 7.057], [1.553, 4.621, 7.076], [1.529, 1.541, 7.077], [-4.604, 4.618, 7.076], [-1.554, 10.774, 7.084], [-1.555, 4.623, 7.084], [1.515, 7.698, 7.078], [-1.519, 7.698, 7.095], [1.547, 3.082, 8.159], [-4.611, 6.158, 8.159], [4.62, 6.175, 8.151], [-1.537, 3.064, 8.151], [1.518, 9.233, 8.167], [1.517, 6.164, 8.167], [-1.538, 9.24, 8.186], [-1.537, 6.156, 8.186], [3.063, 9.095, 9.201], [3.063, 6.299, 9.201], [0.016, 12.093, 9.25], [0.017, 3.302, 9.252], [-3.085, 9.082, 9.256], [-3.084, 6.313, 9.255], [-0.012, 5.931, 9.329], [-0.012, 9.463, 9.329], [3.164, 4.721, 11.092], [-2.992, 4.516, 11.092], [-1.379, 1.541, 11.353], [1.391, 7.696, 11.776], [-2.378, 7.696, 12.063], [0.171, 11.13, 12.159], [0.171, 4.263, 12.16], [-1.394, 1.539, 14.49], [-0.151, 6.404, 14.403], [3.116, 4.742, 14.315], [-0.151, 8.988, 14.403], [-3.042, 4.494, 14.314], [1.205, 1.539, 14.133], [2.111, 7.696, 16.308], [0.012, 3.762, 16.322], [-2.413, 7.696, 16.296], [0.013, 11.629, 16.321], [2.934, 4.598, 17.952], [-3.222, 4.637, 17.952], [-0.116, 9.974, 19.625], [-0.116, 5.414, 19.625], [3.836, 7.692, 19.564], [-4.025, 7.692, 19.635], [-1.407, 7.694, 21.532], [-0.119, 0.217, 21.593], [-3.19, 4.599, 21.616], [-0.119, 2.854, 21.592], [2.963, 4.628, 21.616], [1.198, 7.694, 21.525]]}}, {"contact_face": "(101)", "contact_strains_percent": [6.8, -2.1], "area_angstrom2": 75.8, "formula": "C72Ge13Si80Sr21", "electron_barrier_eV": 0.63, "hole_barrier_eV": 1.59, "interface_energy_J_per_m2": 1.69, "rough_electron_barriers_at_the_semiconductors_upper_and_lower_faces_from_the_field_in_its_middle_eV": [1.04, 0.22], "k_mesh": [4, 4, 1], "largest_force_eV_per_angstrom": 0.089, "relaxation_settled": true, "thickest_mixed_layer_angstrom": 0.0, "contact_atoms": 34, "contact_atoms_over_3.6_angstrom_from_the_semiconductors": 19, "structure_from_the_learned_potential": {"lattice_angstrom": [[-6.157, 6.157, 0.0], [-3.079, -9.236, 0.0], [-1.528, 4.933, 36.365]], "species": ["Ge", "Sr", "Sr", "Sr", "Sr", "Ge", "Ge", "Si", "Si", "Si", "Si", "Si", "Si", "Si", "Si", "Si", "C", "C", "C", "C", "C", "C", "C", "C", "Si", "Si", "Si", "Si", "Si", "Si", "Si", "Si", "C", "C", "C", "C", "C", "C", "C", "C", "Si", "Si", "Si", "Si", "Si", "Si", "Si", "Si", "C", "C", "C", "C", "C", "C", "C", "C", "Si", "Si", "Si", "Si", "Si", "Si", "Si", "Si", "C", "C", "C", "C", "C", "C", "C", "C", "Si", "Si", "Si", "Si", "Si", "Si", "Si", "Si", "C", "C", "C", "C", "C", "C", "C", "C", "Si", "Si", "Si", "Si", "Si", "Si", "Si", "Si", "C", "C", "C", "C", "C", "C", "C", "C", "Si", "Si", "Si", "Si", "Si", "Si", "Si", "Si", "C", "C", "C", "C", "C", "C", "C", "C", "Si", "Si", "Si", "Si", "Si", "Si", "Si", "Si", "C", "C", "C", "C", "C", "C", "C", "C", "Si", "Si", "Si", "Si", "Si", "Si", "Si", "Si", "C", "C", "C", "C", "C", "C", "C", "C", "Si", "Si", "Si", "Si", "Si", "Si", "Si", "Sr", "Ge", "Ge", "Sr", "Sr", "Sr", "Sr", "Ge", "Sr", "Ge", "Sr", "Ge", "Sr", "Sr", "Sr", "Ge", "Sr", "Ge", "Sr", "Ge", "Sr", "Sr", "Sr", "Ge", "Sr", "Ge", "Sr"], "cartesian_positions_angstrom": [[-5.868, -0.263, -13.85], [-3.279, 1.721, -13.261], [-2.942, -6.043, -13.144], [-3.113, -2.278, -13.078], [-6.07, 5.788, -12.497], [-6.265, 1.859, -12.238], [-5.973, -4.449, -12.088], [-6.034, -1.815, -11.947], [-1.71, 1.563, -10.46], [-7.788, -1.532, -10.363], [-1.738, -1.547, -10.353], [-4.408, 1.558, -10.351], [-1.788, -4.606, -10.34], [-4.646, 4.583, -10.296], [-4.374, -4.59, -10.273], [-4.339, -1.542, -10.267], [-1.568, 0.029, -9.292], [-7.707, -0.0, -9.291], [-7.707, -3.072, -9.273], [-4.612, 0.023, -9.276], [-4.613, -6.161, -9.278], [-1.563, -3.083, -9.25], [-4.601, 3.066, -9.242], [-4.583, -3.068, -9.21], [-6.158, 0.01, -8.2], [-0.025, 0.002, -8.19], [-6.166, 3.073, -8.181], [-6.154, -3.068, -8.178], [-3.084, -6.178, -8.164], [-6.14, -6.143, -8.159], [-3.076, 0.025, -8.152], [-3.066, -3.079, -8.107], [-6.165, 4.62, -7.106], [-6.16, -1.526, -7.104], [-6.16, 1.538, -7.098], [-3.081, -7.708, -7.088], [-6.157, -4.605, -7.089], [-3.073, 1.555, -7.074], [-3.075, -1.52, -7.071], [-3.077, -4.637, -7.07], [-4.623, 4.623, -5.998], [-7.695, -1.54, -5.995], [-4.621, 1.544, -5.991], [-4.623, -1.53, -5.989], [-1.535, -1.534, -5.985], [-7.691, 1.532, -5.985], [-4.621, -4.617, -5.983], [-4.615, -7.696, -5.982], [-4.619, -3.074, -4.905], [-4.62, 0.006, -4.903], [-4.621, 3.084, -4.908], [-7.695, -0.004, -4.903], [-1.538, -3.079, -4.905], [-1.537, 0.002, -4.899], [-4.619, -6.156, -4.9], [-7.697, -3.077, -4.907], [-3.079, -6.157, -3.81], [-3.079, -3.079, -3.81], [-3.079, 0.0, -3.81], [-6.157, -3.079, -3.81], [-6.157, 0.0, -3.81], [-6.157, 3.079, -3.81], [0.0, 0.0, -3.81], [-6.157, -6.157, -3.81], [-3.079, -4.618, -2.721], [-3.079, -1.539, -2.721], [-3.079, 1.539, -2.721], [-6.157, -1.539, -2.721], [-6.157, 1.539, -2.721], [-6.157, 4.618, -2.721], [-3.079, -7.696, -2.721], [-6.157, -4.618, -2.721], [-7.696, -1.539, -1.633], [-1.539, -4.618, -1.633], [-1.539, -1.539, -1.633], [-4.618, -4.618, -1.633], [-4.618, -1.539, -1.633], [-4.618, 1.539, -1.633], [-7.696, -4.618, -1.633], [-1.539, 1.539, -1.633], [-7.696, 0.0, -0.544], [-1.539, -3.079, -0.544], [-1.539, 0.0, -0.544], [-4.618, -3.079, -0.544], [-4.618, 0.0, -0.544], [-4.618, 3.079, -0.544], [-7.696, -3.079, -0.544], [-4.618, -6.157, -0.544], [-6.157, -3.079, 0.544], [-6.157, 0.0, 0.544], [-6.157, 3.079, 0.544], [-3.079, -6.157, 0.544], [-3.079, -3.079, 0.544], [-3.079, 0.0, 0.544], [-6.157, -6.157, 0.544], [0.0, 0.0, 0.544], [-6.157, -1.539, 1.633], [-6.157, 1.539, 1.633], [-6.157, 4.618, 1.633], [-3.079, -4.618, 1.633], [-3.079, -1.539, 1.633], [-3.079, 1.539, 1.633], [-6.157, -4.618, 1.633], [-3.079, -7.696, 1.633], [-4.618, -4.618, 2.721], [-4.618, -1.539, 2.721], [-4.618, 1.539, 2.721], [-7.696, -1.539, 2.721], [-1.539, -4.618, 2.721], [-1.539, -1.539, 2.721], [-1.539, 1.539, 2.721], [-7.696, -4.618, 2.721], [-4.618, -3.079, 3.81], [-4.618, 0.0, 3.81], [-4.618, 3.079, 3.81], [-7.696, 0.0, 3.81], [-1.539, -3.079, 3.81], [-1.539, 0.0, 3.81], [-4.618, -6.157, 3.81], [-7.696, -3.079, 3.81], [-3.073, -6.157, 4.9], [-3.075, -3.077, 4.895], [-3.079, 0.005, 4.912], [-6.16, -3.068, 4.904], [-6.156, -0.002, 4.909], [-6.157, 3.06, 4.903], [-0.003, -0.002, 4.896], [-3.079, 3.07, 4.9], [-3.055, -4.606, 5.972], [-3.08, -7.705, 5.981], [-6.165, -4.619, 5.977], [-6.17, 4.607, 5.977], [-3.082, -1.547, 5.993], [-6.166, -1.533, 6.009], [-6.146, 1.527, 6.006], [-3.078, 1.548, 6.012], [-4.606, -4.62, 7.022], [-4.632, 4.605, 7.05], [-1.544, -1.562, 7.071], [-4.6, -7.69, 7.08], [-4.622, -1.518, 7.107], [-7.713, -1.494, 7.11], [-7.667, 1.51, 7.121], [-4.627, 1.505, 7.138], [-4.622, -3.097, 8.145], [-4.622, -6.141, 8.139], [-7.784, 0.014, 8.155], [-7.701, -3.076, 8.157], [-1.478, -0.006, 8.165], [-4.534, -0.013, 8.172], [-4.664, 3.086, 8.175], [-1.527, -3.075, 8.207], [-3.036, -0.102, 9.152], [-6.164, -3.515, 9.155], [-6.161, -5.951, 9.182], [-3.091, -5.875, 9.203], [-3.093, -3.283, 9.232], [-6.133, 5.932, 9.247], [-6.156, 3.295, 9.379], [-6.246, -0.716, 10.075], [-3.072, -1.62, 11.096], [-3.379, -7.435, 11.199], [-3.805, 1.595, 11.592], [-5.34, -4.158, 11.966], [-6.15, 5.022, 12.194], [-1.707, -4.34, 12.398], [-7.566, -1.479, 13.014], [-4.413, -1.073, 13.853], [-4.907, 2.588, 14.328], [-4.34, -7.127, 14.591], [-3.742, -3.984, 14.996], [-7.033, -3.703, 15.537], [-7.161, 0.314, 15.731], [-1.29, -2.172, 16.308], [-4.568, -2.044, 16.776], [-3.921, 1.171, 17.298], [-3.604, -8.455, 17.814], [-3.949, -4.986, 18.088], [-6.865, 1.796, 18.607], [-6.755, -1.484, 19.097], [-3.113, -1.719, 19.676], [-5.241, 4.282, 19.79], [-4.94, 0.992, 20.431], [-1.844, 1.696, 20.815], [-5.423, -3.983, 21.016], [-1.748, -4.568, 21.471]]}, "structure_relaxed_in_r2scan": {"lattice_angstrom": [[-6.157, 6.157, 0.0], [-3.079, -9.236, 0.0], [-1.478, 4.966, 36.394]], "species": ["Ge", "Sr", "Sr", "Sr", "Sr", "Ge", "Ge", "Si", "Si", "Si", "Si", "Si", "Si", "Si", "Si", "Si", "C", "C", "C", "C", "C", "C", "C", "C", "Si", "Si", "Si", "Si", "Si", "Si", "Si", "Si", "C", "C", "C", "C", "C", "C", "C", "C", "Si", "Si", "Si", "Si", "Si", "Si", "Si", "Si", "C", "C", "C", "C", "C", "C", "C", "C", "Si", "Si", "Si", "Si", "Si", "Si", "Si", "Si", "C", "C", "C", "C", "C", "C", "C", "C", "Si", "Si", "Si", "Si", "Si", "Si", "Si", "Si", "C", "C", "C", "C", "C", "C", "C", "C", "Si", "Si", "Si", "Si", "Si", "Si", "Si", "Si", "C", "C", "C", "C", "C", "C", "C", "C", "Si", "Si", "Si", "Si", "Si", "Si", "Si", "Si", "C", "C", "C", "C", "C", "C", "C", "C", "Si", "Si", "Si", "Si", "Si", "Si", "Si", "Si", "C", "C", "C", "C", "C", "C", "C", "C", "Si", "Si", "Si", "Si", "Si", "Si", "Si", "Si", "C", "C", "C", "C", "C", "C", "C", "C", "Si", "Si", "Si", "Si", "Si", "Si", "Si", "Sr", "Ge", "Ge", "Sr", "Sr", "Sr", "Sr", "Ge", "Sr", "Ge", "Sr", "Ge", "Sr", "Sr", "Sr", "Ge", "Sr", "Ge", "Sr", "Ge", "Sr", "Sr", "Sr", "Ge", "Sr", "Ge", "Sr"], "cartesian_positions_angstrom": [[-5.942, -0.312, -13.853], [-3.315, 1.692, -13.238], [-2.971, -6.062, -13.068], [-3.143, -2.268, -13.047], [-6.039, 5.698, -12.672], [-6.349, 1.851, -12.261], [-6.05, -4.415, -12.056], [-6.138, -1.882, -11.957], [-1.553, 1.53, -10.467], [-7.877, -1.577, -10.33], [-1.546, -1.533, -10.376], [-4.46, 1.546, -10.391], [-1.77, -4.615, -10.344], [-4.793, 4.602, -10.27], [-4.39, -4.602, -10.288], [-4.435, -1.546, -10.308], [-1.541, 0.018, -9.277], [-7.715, -0.008, -9.282], [-7.7, -3.088, -9.209], [-4.631, 0.013, -9.275], [-4.608, -6.175, -9.286], [-1.558, -3.087, -9.266], [-4.617, 3.053, -9.254], [-4.589, -3.074, -9.218], [-6.164, -0.002, -8.194], [-0.021, -0.003, -8.157], [-6.168, 3.052, -8.179], [-6.15, -3.078, -8.163], [-3.089, -6.177, -8.158], [-6.149, -6.151, -8.182], [-3.074, 0.017, -8.177], [-3.066, -3.072, -8.128], [-6.169, 4.603, -7.089], [-6.158, -1.534, -7.09], [-6.163, 1.526, -7.088], [-3.085, -7.703, -7.07], [-6.155, -4.621, -7.084], [-3.075, 1.548, -7.087], [-3.072, -1.524, -7.076], [-3.075, -4.63, -7.072], [-4.622, 4.612, -5.996], [-7.695, -1.542, -5.99], [-4.62, 1.538, -5.995], [-4.621, -1.53, -5.992], [-1.538, -1.54, -5.982], [-7.693, 1.53, -5.984], [-4.62, -4.619, -5.986], [-4.623, -7.696, -5.982], [-4.618, -3.074, -4.906], [-4.617, 0.002, -4.903], [-4.619, 3.076, -4.906], [-7.695, -0.006, -4.9], [-1.54, -3.083, -4.902], [-1.538, -0.0, -4.9], [-4.619, -6.156, -4.9], [-7.696, -3.083, -4.907], [-3.079, -6.157, -3.81], [-3.079, -3.079, -3.81], [-3.079, 0.0, -3.81], [-6.157, -3.079, -3.81], [-6.157, 0.0, -3.81], [-6.157, 3.079, -3.81], [0.0, 0.0, -3.81], [-6.157, -6.157, -3.81], [-3.079, -4.618, -2.721], [-3.079, -1.539, -2.721], [-3.079, 1.539, -2.721], [-6.157, -1.539, -2.721], [-6.157, 1.539, -2.721], [-6.157, 4.618, -2.721], [-3.079, -7.696, -2.721], [-6.157, -4.618, -2.721], [-7.696, -1.539, -1.633], [-1.539, -4.618, -1.633], [-1.539, -1.539, -1.633], [-4.618, -4.618, -1.633], [-4.618, -1.539, -1.633], [-4.618, 1.539, -1.633], [-7.696, -4.618, -1.633], [-1.539, 1.539, -1.633], [-7.696, 0.0, -0.544], [-1.539, -3.079, -0.544], [-1.539, 0.0, -0.544], [-4.618, -3.079, -0.544], [-4.618, 0.0, -0.544], [-4.618, 3.079, -0.544], [-7.696, -3.079, -0.544], [-4.618, -6.157, -0.544], [-6.157, -3.079, 0.544], [-6.157, 0.0, 0.544], [-6.157, 3.079, 0.544], [-3.079, -6.157, 0.544], [-3.079, -3.079, 0.544], [-3.079, 0.0, 0.544], [-6.157, -6.157, 0.544], [0.0, 0.0, 0.544], [-6.157, -1.539, 1.633], [-6.157, 1.539, 1.633], [-6.157, 4.618, 1.633], [-3.079, -4.618, 1.633], [-3.079, -1.539, 1.633], [-3.079, 1.539, 1.633], [-6.157, -4.618, 1.633], [-3.079, -7.696, 1.633], [-4.618, -4.618, 2.721], [-4.618, -1.539, 2.721], [-4.618, 1.539, 2.721], [-7.696, -1.539, 2.721], [-1.539, -4.618, 2.721], [-1.539, -1.539, 2.721], [-1.539, 1.539, 2.721], [-7.696, -4.618, 2.721], [-4.618, -3.079, 3.81], [-4.618, 0.0, 3.81], [-4.618, 3.079, 3.81], [-7.696, 0.0, 3.81], [-1.539, -3.079, 3.81], [-1.539, 0.0, 3.81], [-4.618, -6.157, 3.81], [-7.696, -3.079, 3.81], [-3.071, -6.155, 4.902], [-3.077, -3.078, 4.898], [-3.08, 0.005, 4.913], [-6.16, -3.068, 4.903], [-6.158, -0.003, 4.909], [-6.159, 3.066, 4.901], [-0.002, -0.002, 4.896], [-3.079, 3.072, 4.897], [-3.061, -4.605, 5.979], [-3.065, -7.706, 5.98], [-6.163, -4.616, 5.974], [-6.17, 4.611, 5.982], [-3.082, -1.55, 5.995], [-6.159, -1.537, 6.008], [-6.154, 1.532, 5.989], [-3.074, 1.554, 6.001], [-4.612, -4.622, 7.032], [-4.63, 4.597, 7.051], [-1.548, -1.551, 7.08], [-4.587, -7.682, 7.066], [-4.624, -1.517, 7.109], [-7.702, -1.499, 7.111], [-7.667, 1.512, 7.112], [-4.637, 1.511, 7.107], [-4.632, -3.111, 8.171], [-4.624, -6.141, 8.151], [-7.784, 0.017, 8.158], [-7.684, -3.09, 8.171], [-1.476, 0.015, 8.159], [-4.534, 0.0, 8.146], [-4.66, 3.081, 8.162], [-1.529, -3.073, 8.202], [-3.046, 0.101, 9.141], [-6.176, -3.493, 9.221], [-6.174, -6.188, 9.21], [-3.083, -5.895, 9.212], [-3.08, -3.277, 9.249], [-6.136, 5.953, 9.25], [-6.151, 3.248, 9.355], [-6.216, -0.666, 10.059], [-3.067, -1.56, 11.061], [-3.326, -7.455, 11.207], [-3.645, 1.53, 11.769], [-5.245, -4.206, 11.92], [-6.055, 4.968, 12.162], [-1.642, -4.335, 12.326], [-7.555, -1.491, 13.031], [-4.361, -1.138, 13.852], [-4.816, 2.59, 14.444], [-4.258, -7.152, 14.647], [-3.674, -4.014, 15.032], [-6.982, -3.692, 15.479], [-7.098, 0.34, 15.694], [-1.245, -2.18, 16.345], [-4.533, -2.092, 16.776], [-3.878, 1.133, 17.302], [-3.613, -8.5, 17.828], [-3.919, -5.056, 18.104], [-6.839, 1.742, 18.616], [-6.782, -1.539, 19.071], [-3.182, -1.778, 19.706], [-5.298, 4.263, 19.821], [-4.938, 0.946, 20.412], [-1.86, 1.607, 20.825], [-5.457, -4.079, 20.928], [-1.699, -4.623, 21.471]]}}], "notes_on_the_results": {"notes": ["the search could add or remove atoms at the chemical potentials given, as if from a reservoir, and the interface energy includes what that gained; had the two crystals been their only source, with pure elements left over, the same cells would give 1.97 J/m², or less if those elements reacted in turn"]}, "run_times": ["structure search with the learned potential PET-MAD, 2 runs (186 to 187 atoms): 1,004 to 1,052 s each on 16 vCPUs (AMD EPYC).", "r²SCAN relaxation in our DFT code, 2 runs (186 to 187 atoms): 674 to 875 s each on 16 vCPUs (Intel Xeon).", "r²SCAN single point in our DFT code (187 atoms): 990 s on 16 vCPUs (Intel Xeon).", "r²SCAN single point in our DFT code (186 atoms): 184 s on 16 vCPUs (Intel Xeon)."]}